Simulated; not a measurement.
{"formula": "RbSn2Br5", "space_group": "I4/mcm", "property": "relaxed structure and ground state", "method": {"name": "PBE", "program": "VASP 6.6.1", "in_general": "The crystal is relaxed with density functional theory in VASP, a plane-wave PAW code, using PBE, a GGA functional, with spin. DFT starts from a learned potential's guess (PET-MAD or PET-OMat) where that lies near the starting structure, and from the starting structure too where the guess goes far. A few collinear magnetic orders are tried wherever a moment survives, and the relaxation keeps the starting symmetry unless such an order lowers it. All this is at 0 K, for perfectly ordered crystals, without zero-point energy, spin–orbit coupling, a Hubbard U or long-range dispersion forces. VASP gives the energies, forces and stresses, and our own optimiser moves the atoms and the cell, with the stress corrected for the finite cutoff."}, "structure": {"cell": {"a": 8.548, "c": 15.481}, "sites": [["Rb", "4a", 0, 0, 0.25], ["Sn", "8h", 0.1819, 0.6819, 0], ["Br", "4c", 0, 0, 0], ["Br", "16l", 0.1606, 0.6606, 0.3703]], "relaxed_in": "PBE", "starting_structure": "a calculated one from the Materials Project", "before_relaxation": {"space_group": "I4/mcm", "cell": {"a": 8.472, "c": 15.096}, "sites": [["Rb", "4a", 0, 0, 0.25], ["Sn", "8h", 0.1815, 0.6815, 0], ["Br", "4c", 0, 0, 0], ["Br", "16l", 0.1631, 0.6631, 0.3672]]}}, "values": {"volume_Å3_per_atom": 35.35, "density_g_per_cm3": 4.24, "formation_energy_eV_per_atom": -1.051, "band_gap_eV": 2.41, "least_direct_gap_eV": 2.62, "magnetic_order": "none"}, "notes_on_the_results": {"notes": ["Relaxed RbSn₂Br₅: space group I4/mcm, 16 atoms in the primitive cell, 35.35 Å³ per atom, 4.24 g/cm³", "Neighbours: Rb has 10 Br (8 at 3.71 and 2 at 3.87 Å). Sn has 4 Br (2 at 2.77 and 2 at 3.13 Å, the nearest two 93° apart) [SnBr₄, all to one side, with angles of 80, 93 and 150°; 4 more Br at 3.55 Å]. Br1 has 4 Sn at 3.13 Å and 2 Rb at 3.87 Å. Br2 has 1 Sn at 2.77 Å and 2 Rb at 3.71 Å.", "Formation energy: −1.051 eV per atom, from bcc Rb (space group Im-3m), grey Sn (space group Fd-3m) and solid Br₂ (space group Cmce).", "Magnetism: no moments survive from a start with parallel spins.", "Band gap (PBE): 2.41 eV, indirect, from a point near k = (0.3, 0.3, 1) to the zone-boundary point k = (0, 0, 1). The least direct gap is 2.62 eV, at the zone-boundary point k = (0, 0, 1). Here k is in the reciprocal axes of the conventional cell."]}, "run_times": {"this_calculation": ["VASP, PBE single point (16 atoms, 16 k-points, spin-polarised, light settings): 76 s on 32 vCPUs (AMD EPYC).", "The learned potential PET-OMat, finite-difference Hessian to precondition DFT's relaxation, 3 runs (16 atoms): 9 to 17 s each on 4 vCPUs (Intel Xeon), summing to 35 s.", "VASP, PBE relaxation, 3 runs (16 atoms): from 2.0 min (16 k-points, 3 steps) to 17 min (36 k-points, 3 steps) on 32 vCPUs (AMD EPYC), summing to 23 min.", "VASP, PBE single point with band energies (16 atoms, 16 k-points, bands at 64 k-points): 18 min on 32 vCPUs (AMD EPYC).", "Together these used 23 vCPU-hours."]}}